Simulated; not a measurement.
{"formula": "MnPd12Bi3", "space_group": "P4/mmm", "property": "altermagnetism and spin splitting", "method": {"name": "r²SCAN", "program": "dft", "known_error": "Its classing of a given order agreed with a second analysis for all 137 antiferromagnets in our tests, so it is as sure as the calculated order and structure."}, "notes": ["These values belong to the calculated collinear order, which may well not be the real one, and another order would have others.", "The values leave out spin–orbit coupling.", "The remaining notes are on the crystal's structure and ground state.", "r²SCAN can give a metal moments that are too large, or that the real one lacks, and can choose the wrong order."], "caution": "The crystal's structure or ground state is in some doubt; see the notes after the results.", "values": {"is_altermagnet": false, "largest_spin_moment_within_a_sphere_μB": 4.28}, "structure": {"cell": {"a": 4.06, "c": 16.155}, "sites": [["Mn", "1a", 0, 0, 0], ["Pd", "1c", 0.5, 0.5, 0], ["Pd", "1d", 0.5, 0.5, 0.5], ["Pd", "2h", 0.5, 0.5, 0.2491], ["Pd", "4i", 0, 0.5, 0.116], ["Pd", "4i", 0, 0.5, 0.3726], ["Bi", "1b", 0, 0, 0.5], ["Bi", "2g", 0, 0, 0.2374]], "relaxed_in": "r²SCAN", "starting_structure": "a calculated one from the Alexandria database"}, "ground_state": {"method": "r²SCAN", "program": "dft", "energy_above_hull_meV_per_atom": 4, "magnetic_order": "antiferromagnetic", "kind_of_order_is_decided_in_this_method": false}, "notes_on_the_results": {"notes": ["In the calculated order, spins are parallel out to 14.64 Å, and opposed in all of the Mn–Mn pairs at 16.15 Å and in none at 16.24 Å. The real crystal's pattern can be another.", "It isn't an altermagnet, since a translation takes one spin's atoms to the other's, which makes the two spins' bands the same at every k-point. None of the orders that were searched is one.", "The remaining notes are on the crystal's structure and ground state.", "The magnetic order is undecided, since the lowest states are too close to rank with confidence."]}}